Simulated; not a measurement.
{"material": "amorphous B₆₉C₃₁ at 2.101 g/cm³", "family": "covalent amorphous films", "design": {"base": "B", "second": "C", "second_percent": 31, "third": null, "third_percent": 0, "fourth": null, "fourth_percent": 0, "packing": 77}, "nominal_atomic_percent": {"B": 69.0, "C": 31.0}, "method": "One cell of this glass, which learned potentials quenched from the melt and DFT then relaxed. One cell's values scatter about the glass's. Springs hindered gas molecules from forming while it was hot, and where there is Si they also hinder any O from bonding to C or H. The density is an input. So fast a quench leaves far more dangling bonds than a real film has, and the composition may really crystallise or unmix. VASP then calculated the cells in r²SCAN+rVV10 at one k-point, without spin. A cell counts as relaxed if no force is over 0.15 eV/Å. A learned potential proposes how the ions follow a strain or a field, and directions in which it slides are pinned. That can leave one cell's modulus a fifth too high. The moduli are Voigt's averages, an upper bound. Neighbours are counted within 0.4 Å of the sum of their covalent radii but not across four-membered rings, and their means are over the atoms other than hydrogen. The mean bond length averages each kind of bond's median, and leaves out bonds to hydrogen. The formation energy is from the elements' crystals and molecules, whose runs had their own cutoff and k-meshes, with no correction. The electrons' responses are plain r²SCAN's. The spectrum is of independent electrons on a finer mesh, with the empty bands raised by HSE06's shift. The index is at 633 nm, from ε∞ in a finite field, with that spectrum's dispersion. A defect's absorption can pull a cell's index below √ε∞.", "check_against_measurements": {"summary": "Against measurements on deposited films, at their measured densities, this method's mean error, and its root-mean-square error in a change, were: Young's modulus 15% high and 31% (9 cases, and 4 with no value); index 31% high and 76% (10 cases, and 7 with no value); dielectric constant κ 4% low and 23% (13 cases, and 1 with no value). Over amorphous materials of all sorts, they were 1% high and 2% for 50 bond lengths, and 1% high and 13% for 53 coordination numbers. The index did no better than predicting no change. No formation energy or thermal conductivity was compared.", "properties": {"Young's modulus": {"bar": "missed, with an error in a change of 31%, against a bar of 22% and 143% for predicting no change", "least_change_taken_as_resolved": "37%"}, "dielectric constant κ": {"bar": "missed, with an error in a change of 23%, against a bar of 15% and 40% for predicting no change", "least_change_taken_as_resolved": "27%"}, "mean bond length": {"bar": "missed, with an error in a change of 2.7% among films, against a bar of 2% and 22% for predicting no change", "least_change_taken_as_resolved": "4%"}, "mean coordination number": {"bar": "missed, with an error in a change of 13% (15% among films), against a bar of 10% and 69% for predicting no change", "least_change_taken_as_resolved": "17%"}}, "failed": {"refractive index": "an error in a change of 76%, against a bar of 3.5% and 18% for predicting no change"}}, "atoms_in_the_cell": {"B": 70, "C": 31}, "density_g_per_cm3": 2.101, "youngs_modulus_gpa": 257.587, "mean_coordination": 4.673, "mean_bond_length_angstrom": 1.709, "formation_energy_ev_per_atom": 0.342, "pressure_gpa": -8.581, "bulk_modulus_gpa": 134.131, "shear_modulus_gpa": 109.153, "hse06_gap_between_levels_at_gamma_ev": 0.584, "failures": ["It gave no response to a field. Its ε∞ was very uneven or far too large, as a level in the gap can make it, and is left out."], "structure_from_the_learned_potential": {"cubic_cell_side_angstrom": 9.627, "positions_angstrom": {"B": [[8.356, 9.017, 4.536], [1.722, 4.294, 6.04], [3.402, 0.4, 3.065], [4.889, 2.8, 6.74], [8.751, 3.231, 1.686], [7.213, 3.424, 7.076], [8.794, 2.209, 9.131], [3.183, 5.367, 6.504], [1.021, 5.994, 4.132], [1.614, 8.145, 5.893], [8.572, 8.95, 7.944], [9.089, 0.77, 1.59], [6.74, 8.499, 3.829], [6.539, 0.716, 5.838], [3.533, 8.586, 7.753], [9.136, 6.082, 7.457], [6.47, 3.569, 3.486], [7.127, 0.558, 3.969], [7.643, 7.685, 5.454], [9.043, 2.446, 6.896], [3.336, 4.42, 8.29], [1.788, 8.018, 7.665], [8.07, 6.051, 6.114], [8.782, 4.871, 8.681], [4.451, 7.381, 0.191], [5.987, 7.556, 5.038], [7.097, 9.111, 9.078], [2.673, 6.518, 3.719], [7.965, 9.31, 6.251], [0.125, 5.284, 0.56], [4.165, 1.989, 2.748], [2.355, 1.928, 2.772], [2.704, 6.276, 0.647], [5.984, 3.27, 1.175], [6.336, 8.618, 6.537], [0.198, 8.593, 3.606], [0.75, 7.133, 8.559], [9.325, 0.687, 7.162], [3.079, 7.355, 6.566], [5.477, 5.054, 3.579], [0.838, 5.328, 8.4], [3.101, 0.616, 7.175], [2.969, 7.939, 4.819], [2.478, 5.143, 4.763], [8.366, 0.535, 9.128], [4.79, 0.449, 1.95], [2.889, 9.475, 5.732], [3.395, 2.741, 8.433], [6.255, 2.182, 4.674], [3.732, 6.411, 5.149], [3.162, 2.944, 1.544], [5.338, 4.942, 0.971], [7.494, 1.262, 2.395], [1.868, 0.351, 1.994], [3.548, 4.684, 1.373], [5.32, 9.15, 4.977], [9.077, 0.746, 3.552], [6.424, 6.758, 8.652], [4.697, 2.014, 1.042], [1.301, 9.612, 6.928], [3.281, 9.071, 1.557], [1.694, 1.899, 1.072], [0.285, 3.806, 4.356], [3.96, 3.381, 5.005], [6.349, 9.481, 2.422], [7.472, 3.423, 5.185], [7.51, 0.094, 1.019], [0.223, 1.98, 4.406], [4.262, 0.282, 0.306], [2.461, 0.438, 0.185]], "C": [[7.964, 6.345, 8.647], [2.241, 9.484, 8.269], [9.476, 4.605, 1.989], [0.426, 9.451, 2.401], [4.674, 8.659, 8.839], [3.505, 7.51, 1.37], [1.216, 6.218, 0.125], [8.364, 3.356, 8.158], [2.394, 3.459, 4.902], [3.77, 9.336, 4.477], [5.277, 6.129, 4.925], [0.212, 4.95, 3.275], [0.035, 2.138, 0.884], [7.06, 4.772, 6.142], [4.623, 5.405, 2.36], [1.161, 7.559, 4.421], [5.668, 5.098, 5.863], [1.98, 4.666, 7.511], [3.178, 1.983, 0.149], [9.046, 2.996, 5.359], [3.464, 6.373, 2.327], [3.905, 5.336, 9.461], [7.22, 2.852, 2.098], [6.365, 2.262, 6.318], [4.938, 2.726, 3.95], [8.861, 7.471, 8.4], [3.813, 1.913, 7.277], [6.063, 8.344, 8.203], [5.301, 6.1, 9.51], [4.54, 4.294, 6.336], [1.587, 2.543, 4.031]]}}, "structure_relaxed_by_dft": {"cubic_cell_side_angstrom": 9.627, "positions_angstrom": {"B": [[8.296, 9.116, 4.603], [1.637, 4.008, 6.136], [3.394, 0.396, 3.084], [4.973, 2.786, 6.697], [8.803, 3.22, 1.628], [7.252, 3.485, 7.026], [8.798, 2.214, 9.045], [3.161, 5.209, 6.558], [1.02, 6.061, 4.119], [1.516, 8.235, 5.936], [8.476, 8.94, 7.978], [9.112, 0.718, 1.417], [6.718, 8.557, 3.837], [6.637, 0.795, 5.781], [3.496, 8.563, 7.84], [9.124, 6.126, 7.444], [6.634, 3.524, 3.398], [7.147, 0.647, 3.918], [7.65, 7.735, 5.507], [9.046, 2.46, 6.908], [3.324, 4.315, 8.309], [1.742, 8.062, 7.692], [8.047, 6.087, 6.138], [8.775, 4.899, 8.691], [4.51, 7.388, 0.257], [5.972, 7.631, 5.112], [7.066, 9.11, 9.102], [2.794, 6.616, 3.835], [7.981, 9.329, 6.3], [0.141, 5.271, 0.552], [4.184, 1.97, 2.724], [2.381, 1.911, 2.763], [2.703, 6.36, 0.497], [5.973, 3.187, 1.063], [6.356, 8.685, 6.585], [0.22, 8.66, 3.575], [0.705, 7.154, 8.547], [9.282, 0.733, 7.237], [2.991, 7.53, 6.6], [5.244, 4.482, 3.474], [0.852, 5.335, 8.363], [3.113, 0.636, 7.2], [2.874, 8.003, 4.857], [2.322, 5.215, 4.817], [8.307, 0.534, 9.149], [4.781, 0.413, 1.984], [2.869, 9.478, 5.792], [3.517, 2.651, 8.409], [6.332, 2.253, 4.638], [3.6, 6.436, 5.382], [3.185, 2.853, 1.491], [5.366, 4.865, 0.865], [7.449, 1.261, 2.346], [1.86, 0.369, 2.01], [3.673, 4.466, 1.291], [5.257, 9.189, 4.993], [9.061, 0.727, 3.579], [6.424, 6.762, 8.618], [4.729, 1.951, 1.01], [1.244, 0.027, 6.989], [3.271, 9.048, 1.581], [1.71, 1.886, 1.039], [0.368, 3.718, 4.217], [3.945, 3.421, 5.008], [6.35, 9.472, 2.389], [7.559, 3.519, 5.152], [7.504, 0.103, 1.013], [0.252, 1.952, 4.409], [4.254, 0.262, 0.328], [2.461, 0.412, 0.223]], "C": [[7.937, 6.331, 8.605], [2.231, 9.501, 8.309], [9.524, 4.587, 1.963], [0.387, 9.481, 2.35], [4.657, 8.626, 8.902], [3.475, 7.456, 1.416], [1.236, 6.197, 0.088], [8.358, 3.398, 8.15], [2.386, 3.507, 4.877], [3.763, 9.398, 4.534], [5.166, 6.324, 5.24], [0.268, 4.958, 3.245], [0.068, 2.119, 0.806], [7.082, 4.816, 6.053], [4.452, 5.288, 2.418], [1.115, 7.638, 4.42], [5.64, 5.147, 5.81], [1.952, 4.59, 7.503], [3.252, 1.896, 0.126], [9.153, 3.038, 5.383], [3.658, 6.484, 2.508], [3.833, 5.273, 9.503], [7.261, 2.836, 2.019], [6.473, 2.308, 6.243], [4.963, 2.856, 3.876], [8.829, 7.471, 8.409], [3.962, 1.839, 7.243], [6.044, 8.323, 8.205], [5.345, 6.11, 9.586], [4.548, 4.267, 6.323], [1.576, 2.524, 3.983]]}}, "run_times": ["melt and quenches on learned NEPs in LAMMPS, and an anneal on PET-MAD-S 1.6, 6 runs (99 to 101 atoms): 3,018 to 6,655 s each on 4 vCPUs (AMD EPYC, Intel Xeon).", "r²SCAN+rVV10 relaxation in VASP, 6 runs (99 to 101 atoms): 342 to 1,687 s each on 16 vCPUs (AMD EPYC, Intel Xeon).", "r²SCAN response to a field in VASP, 3 runs (99 to 101 atoms): 499 to 1,599 s each on 16 vCPUs (AMD EPYC, Intel Xeon).", "r²SCAN+rVV10 force constants in VASP, 3 runs (99 to 101 atoms): 418 to 676 s each on 16 vCPUs (AMD EPYC, Intel Xeon).", "r²SCAN+rVV10 elastic constants in VASP, 5 runs (99 to 101 atoms): 614 to 790 s each on 16 vCPUs (AMD EPYC, Intel Xeon).", "HSE06 levels in VASP, 4 runs (99 to 101 atoms): 33 to 53 s each on 16 vCPUs (AMD EPYC, Intel Xeon).", "r²SCAN optical spectrum in VASP, 4 runs (99 to 101 atoms): 127 to 241 s each on 16 vCPUs (AMD EPYC, Intel Xeon).", "r²SCAN response to a field in VASP, with no result: 46 s on 16 vCPUs (AMD EPYC).", "r²SCAN+rVV10 elastic constants in VASP, with no result: 403 s on 16 vCPUs (AMD EPYC)."]}